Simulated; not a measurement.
{"formula": "Zn2In2Sn", "space_group": "P2/m", "property": "optical response and colour of a metal", "method": {"name": "r²SCAN", "program": "dft", "known_error": "In our tests on 21 metals, its reflectance near 633 nm missed the measured one by 4 percentage points in the median, but by 19 to 28 in copper, TiN and AuAl₂, and in an earlier test by 38 in VN."}, "notes": ["The spectrum is that of independent particles, without local fields or spin–orbit coupling. The free electrons' damping isn't calculated, but taken as 0.1 eV. The transitions between bands are smeared by 0.1 eV, and their lifetimes, which would smooth peaks and dips, are left out.", "A reflectance is a flat surface's at normal incidence, and the colour is that of its mirror reflection in daylight. They and ε are means over polarisations. The film is free-standing and has that mean ε, and the sunlight is AM1.5G. The sphere is far smaller than the wavelength, and a value for a range is a mean over photon energy.", "The lowest plasmon is taken as the first energy at which ε₁ rises through zero with an ε₂ under 2, or under 5 if that zero is sharp. The strongest peak of energy loss can lie far higher. Over 8 eV ε₁ often grazes zero, so the plasmon can be many eV wide, and another zero could have counted. Its energy hasn't been tested against measurement.", "The remaining notes are on the crystal's structure and ground state.", "r²SCAN puts grey tin, the reference for Sn, about 0.1 eV per atom too far below white tin, the metal (against the real difference in Mehl et al., arXiv:2010.07168). So a metal's formation energy can be about 0.1 eV too high for each Sn atom, as our fit to measured intermetallics also finds, with a wide scatter. That changes its energy above the hull only where elemental Sn is a competing phase."], "caution": "The crystal's structure or ground state is in some doubt; see the notes after the results.", "values": {"unscreened_plasma_energy_of_free_electrons_eV": 8.85, "least_unscreened_plasma_energy_over_polarisations_eV": 8.43, "polarisation_of_plasmon_and_onset": "none, as they are those of the mean ε", "lowest_plasmon_eV": 11.75, "interband_onset_eV": null, "reflectance_percent": {"450 nm": 86, "550 nm": 86, "633 nm": 87, "650 nm": 87}, "permittivity_at_633_nm": {"ε1": -40, "ε2": 21}, "interband_ε2": {"0.5 eV": 95, "0.75 eV": 68, "1 eV": 67, "1.25 eV": 56, "1.5 eV": 38, "2 eV": 19, "3 eV": 6.2, "5 eV": 1.5}, "plasmonic_quality_−ε1/ε2_at_633_nm": 1.9, "colour_CIELAB": {"L*": 94, "a*": 0, "b*": 0, "C*": 1}, "sunlight_absorbed_by_an_opaque_piece_percent": 14, "daylight_through_a_10_nm_film_percent": 13, "width_of_hyperbolic_range_eV": 0.0, "absorption_of_a_small_sphere_in_water_um2_per_um3": {"400 to 700 nm": 4.8, "700 to 1350 nm": 1.4}, "mean_interband_ε2_from_800_to_2500_nm": 63}, "structure": {"cell": {"a": 4.232, "b": 3.987, "c": 6.944, "beta": 106.4}, "sites": [["Zn", "2m", 0.2055, 0, 0.4043], ["In", "2n", 0.3705, 0.5, 0.7478], ["Sn", "1a", 0, 0, 0]], "relaxed_in": "r²SCAN", "starting_structure": "a calculated one from the Alexandria database"}, "ground_state": {"method": "r²SCAN", "program": "dft", "energy_above_hull_meV_per_atom": 126, "magnetic_order": "none"}, "notes_on_the_results": {"notes": ["The free electrons' plasma energy is 8.85 eV (9.1 along b, 9.0 at 36° from c and 8.4 at 20° from a). With the transitions between bands, the lowest plasmon lies at 11.75 eV, where the mean ε₁ rises through zero and ε₂, with the free electrons' part, is 0.30.", "The mean ε₂ of the transitions between bands is already over 1 at 0.3 eV, the lowest energy that is looked at, so no onset is given. A clear window, in which it stays under 1 just above the plasmon, is looked for only where the plasmon lies under 5 eV.", "At 633 nm, depending on the polarisation, the reflectance runs from 83 to 90%, a contrast of 7 points.", "The absorption of a small sphere of it in water has no strong, clear peak between 0.5 and 5 eV, but rises to 84 μm² per μm³ by 5 eV. The sphere's plasmon needs ε₁ near −3.5 and a small ε₂.", "The remaining notes are on the crystal's structure and ground state.", "The crystal's relaxation moved far from the starting structure."]}, "run_times": {"this_property": ["r²SCAN single point with independent-particle optics (5 atoms, 540 k-points, 270-point k-mesh for the optics, 68 bands, k·p interpolation between the k-points): 86 s on 4 vCPUs (Intel Xeon)."]}}